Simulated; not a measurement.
{"property": "local vibrational modes of a defect", "host": "bulk 2H-WS₂", "formula": "WS2", "defect": "C on a site of S paired with Mo on a site of W", "symbol": "C_S–Mo_W", "charge": "0", "space_group_of_the_host": "P6_3/mmc", "series": ["Local modes of C on a site of S paired with another defect, in bulk 2H-WS₂", "Local modes of C_S–Mo_W in bulk 2H-WS₂, by charge", "Local modes of C_S–Mo_W(0) across hosts"], "method": "Every value is calculated by DFT, and not measured, in the plane-wave PAW program VASP 6.6.1, and is in the meta-GGA r²SCAN unless it's under another method's name. The cell has 72 sites, on the measured lattice (Schutte et al., Journal of Solid State Chemistry, 1987, doi:10.1016/0022-4596(87)90057-0), with one mean-value k-point, a cutoff of 500 eV and the PAW files C_GW_new, Mo_sv_GW, S_GW and W_sv_GW. Each run began with a rough one in PBEsol. The form and spin that it starts from were the lowest at this charge in HSE06, in a search of many sites, shapes and spins in our DFT code, on an earlier build, in which this charge is stable for some Fermi levels. That leaves out states whose carrier spreads into the host's bands. Such a search misses a lower form in about 4% of cases. r²SCAN relaxed that start, and moved the light atom (C#1) by ±0.02 Å along three axes. The other force constants began as the perfect supercell's in r²SCAN, with guessed springs for new bonds. Those that a local mode needs were then calculated, by further moves along it, until at least 95% of it lay along calculated moves. That analysis is by our own code. To compare methods, the screened hybrid HSE06 and the GGAs PBEsol and RPBE were each set to relax the defect in that cell, and to move it there along the highest of those modes, up to three (only the highest of a degenerate set), allowing for a small change in their shape. All keep that one lattice. Each method's own would change its values. There is no dispersion term, spin–orbit coupling, temperature or zero-point expansion of the lattice.", "lab_check": "For modes of heavier atoms, r²SCAN passed a check against 45 measured lines in semiconductors, with none in an oxide. It found no mode for one. Its harmonic values of the rest were 2.0% off on average and 9% at worst, and its changes between defects in one host were 8% off, with the right sign in 269 of the 270 that were over 3%. HSE06 was about 2% off, and PBEsol and RPBE 3 to 4% too low. Over both H and heavier atoms, 45 isotope shifts were 4.6% off. Most of the measured lines were read in abstracts, reviews and tables, and no mode in a gap of the host's bands was among them.", "known_error": "In 95 defects in oxides, nitrides and other crystals with wide gaps, a cell of about twice this size changed local modes by 0.5% on average and 2.6% at most, but for one that relaxed otherwise. A 2×2×2 k-mesh changed those of about 120 defects by 0.2% on average and 3% at most. Harder PAW files at 950 eV changed 115 defects' modes by 0.5% on average and 7% at most. Moving every atom changed three defects' by at most 0.2%. A mode near a band's edge can count as local in one cell and not in another, and one can be missed if it's weakly localised, above all in a gap, or if it lies mostly on a displaced neighbour. Under 1,000 cm⁻¹ HSE06's values, which come from its forces, are now and then rough. ", "definitions": "A local mode here lies outside the perfect crystal's phonon bands (over 1% above their top, or in a gap and 2.5% clear of them), and has at least 30% of its kinetic energy on the light atoms and their neighbours. The defect's other atoms may have modes of their own, which are given apart, and only where they were calculated and lie over 2% above the bands. The point group is that of the atoms within about 3 Å of the defect, to 0.05 Å. Modes that it makes degenerate are given as one, at their mean, since the cell's shape and its k-points can split them, and can lower the point group too. Wavenumbers are harmonic unless they're called anharmonic, and are for each element's commonest isotope. Whether a mode shows in infrared absorption or Raman scattering isn't calculated. A light atom's force constants and own wavenumbers are with every other atom held, along its three principal axes, and aren't lines of a spectrum. Its quartiles are those of the wavenumbers among which its kinetic energy along that axis is shared once all atoms move. Inside the host's bands these are rough, since they rest mostly on the perfect crystal's force constants, and are no sharp lines. A small v is a vacancy.", "structure_in_r²SCAN": {"shape": "One C lies 0.62 Å from a 3-fold site of S, with 2 W at 2.01 to 2.02 Å, 1 Mo at 2.02 Å and 1 S at 2.61 Å. One Mo lies on a 6-fold site of W, with 1 C at 2.02 Å, 5 S at 2.41 to 2.43 Å and 2 W at 3.07 to 3.08 Å. Those two atoms are 2.02 Å apart.", "point_group": "Cs", "atoms_Å": {"C#1": "0.000 0.000 0.000", "W#2": "-1.533 -0.896 -0.951", "W#3": "0.006 1.774 -0.958", "Mo#4": "1.539 -0.893 -0.950", "S#5": "0.003 -0.006 -2.612", "S#6": "3.171 0.006 -2.483", "W#7": "0.009 -3.664 -0.922", "W#8": "3.138 -3.649 -0.911"}, "largest_force_left_eV/Å": 0.004}, "electrons_in_r²SCAN": {"net_spin_μB": 0, "least_gap_within_one_spin_at_the_k_point_eV": 0.82, "energies_of_other_net_spins_above_it_unrelaxed_eV": {"2 μB": 0.66}}, "top_of_the_host's_phonon_bands_in_r²SCAN": "449 cm⁻¹, from the force constants of a perfect cell of 120 sites. Those lack the long-range field of the longest longitudinal optical waves, which may lie higher, or in a gap. Without that field a gap among the optical bands can also close, and a mode in it then isn't listed.", "local_modes": [{"r²SCAN_wavenumber_cm⁻¹": 667, "degeneracy": 1, "lies": "48% above the host's phonon bands", "shares_of_its_kinetic_energy": {"C#1": 0.96}, "moves_for_a_longest_of_1": {"C#1": "0.58 0.81 0.08"}, "changes_of_bonds_with_those_moves": {"C#1–W#2": 0.87, "C#1–W#3": -0.7}, "direction_of_C#1's_move": "85° from the c axis", "isotopes_in_r²SCAN": [{"change": "¹³C in place of ¹²C at C#1", "wavenumber_cm⁻¹": 642, "shift_cm⁻¹": -25.1}], "by_method_cm⁻¹": {"r²SCAN": 667, "HSE06": 674, "PBEsol": 658, "RPBE": 653}, "methods'_range_as_%_of_their_mean": 3.3}, {"r²SCAN_wavenumber_cm⁻¹": 646, "degeneracy": 1, "lies": "44% above the host's phonon bands", "shares_of_its_kinetic_energy": {"C#1": 0.93, "W#3": 0.03}, "moves_for_a_longest_of_1": {"C#1": "0.42 -0.38 0.82", "S#5": "0.01 -0.01 -0.06"}, "changes_of_bonds_with_those_moves": {"C#1–W#2": 0.57, "C#1–W#3": 0.77}, "direction_of_C#1's_move": "35° from the c axis", "isotopes_in_r²SCAN": [{"change": "¹³C in place of ¹²C at C#1", "wavenumber_cm⁻¹": 623, "shift_cm⁻¹": -23.6}], "by_method_cm⁻¹": {"r²SCAN": 646, "HSE06": 652, "PBEsol": 635, "RPBE": 633}, "methods'_range_as_%_of_their_mean": 2.9}, {"r²SCAN_wavenumber_cm⁻¹": 628, "degeneracy": 1, "lies": "40% above the host's phonon bands", "motion": "It mainly stretches Mo#4–C#1.", "shares_of_its_kinetic_energy": {"C#1": 0.92, "Mo#4": 0.06}, "moves_for_a_longest_of_1": {"C#1": "-0.71 0.45 0.54", "Mo#4": "0.07 -0.04 -0.04"}, "changes_of_bonds_with_those_moves": {"C#1–W#3": -0.14, "C#1–Mo#4": 1.08}, "direction_of_C#1's_move": "57° from the c axis", "isotopes_in_r²SCAN": [{"change": "¹³C in place of ¹²C at C#1", "wavenumber_cm⁻¹": 606, "shift_cm⁻¹": -22.7}], "by_method_cm⁻¹": {"r²SCAN": 628, "HSE06": 635, "PBEsol": 620, "RPBE": 615}, "methods'_range_as_%_of_their_mean": 3.1}, {"r²SCAN_wavenumber_cm⁻¹": 204, "degeneracy": 1, "lies": "in the gap between the host's phonon bands, from 190 to 299 cm⁻¹", "motion": "It's mostly a motion of other atoms, with under a tenth of its kinetic energy on C#1.", "shares_of_its_kinetic_energy": {"Mo#4": 0.41, "W#2": 0.1, "W#7": 0.09, "S#6": 0.07, "W#3": 0.04}, "moves_for_a_longest_of_1": {"C#1": "0.13 -0.08 -0.17", "W#2": "-0.34 0.09 0.00", "W#3": "0.11 -0.18 0.00", "Mo#4": "0.79 0.62 0.01", "S#5": "0.21 -0.16 0.16", "S#6": "0.49 0.33 -0.40", "W#7": "-0.09 -0.32 0.00"}, "changes_of_bonds_with_those_moves": {"C#1–W#2": 0.2, "C#1–W#3": -0.17, "C#1–Mo#4": 0.11}}, {"r²SCAN_wavenumber_cm⁻¹": 201, "degeneracy": 1, "lies": "in the gap between the host's phonon bands, from 190 to 299 cm⁻¹", "motion": "It's mostly a motion of other atoms, with under a tenth of its kinetic energy on C#1.", "shares_of_its_kinetic_energy": {"Mo#4": 0.44, "W#3": 0.09, "W#8": 0.08, "S#5": 0.07, "W#2": 0.02}, "moves_for_a_longest_of_1": {"C#1": "0.34 -0.19 -0.39", "W#2": "-0.05 0.16 -0.02", "W#3": "-0.30 0.13 -0.01", "Mo#4": "0.65 -0.76 0.04", "S#5": "0.54 -0.31 0.35", "S#6": "0.01 0.03 -0.06", "W#8": "-0.13 0.28 -0.02"}, "changes_of_bonds_with_those_moves": {"C#1–Mo#4": 0.29}}], "light_atoms_in_r²SCAN": [{"atom": "C#1", "neighbours_Å": {"W#2": 2.014, "W#3": 2.016, "Mo#4": 2.017}, "principal_axes": [{"axis": "-0.58 -0.82 -0.06", "force_constant_eV/Å²": 18.9, "own_wavenumber_cm⁻¹": 654, "quartiles_cm⁻¹": [670, 670, 670]}, {"axis": "0.60 -0.47 0.65", "force_constant_eV/Å²": 17.4, "own_wavenumber_cm⁻¹": 628, "quartiles_cm⁻¹": [650, 650, 650]}, {"axis": "0.56 -0.34 -0.76", "force_constant_eV/Å²": 16.1, "own_wavenumber_cm⁻¹": 604, "quartiles_cm⁻¹": [630, 630, 630]}]}], "bonds_by_method_Å": {"mean from C#1 to W#2 and W#3": {"r²SCAN": 2.015, "HSE06": 2.011, "PBEsol": 2.018, "RPBE": 2.026}}, "host_crystal": {"primitive_cell_Å": ["3.1530 0.0000 0.0000", "-1.5765 2.7306 0.0000", "0.0000 0.0000 12.3230"], "supercell_matrices": {"72 sites": [[-2, 2, 0], [-4, -2, 0], [1, 0, 1]]}}, "run_times": ["r²SCAN relaxation, force constants and local modes, in VASP, in the small cell (72 atoms): 3,155 s on 16 vCPUs (Intel Xeon).", "HSE06 relaxation and displacements, in VASP, in the small cell (72 atoms): 2,867 s on 32 vCPUs (Intel Xeon).", "PBEsol relaxation and displacements, in VASP, in the small cell (72 atoms): 512 s on 16 vCPUs (AMD EPYC).", "RPBE relaxation and displacements, in VASP, in the small cell (72 atoms): 713 s on 16 vCPUs (AMD EPYC).", "r²SCAN single point at another spin, in VASP, in the small cell (72 atoms): 337 s on 16 vCPUs (Intel Xeon)."]}